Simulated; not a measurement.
{"material": "amorphous Si₀.₇Hf₀.₃O₂ on Si", "family": "amorphous insulators on silicon, germanium and other cubic channels", "design": {"channel": "Si", "host": "Si", "guest": "Hf", "share": 0.3, "nitrogen": 0}, "what": "one periodic stack of amorphous Si₀.₇Hf₀.₃O₂ and Si(001), with two interfaces", "formula": "Hf12O96Si116", "method": "A stack is periodic, with two abrupt interfaces on Si(001), and has no native oxide, interlayer, hydrogen or fixed charge. The insulator has just enough extra anions to take the electrons of the faces' cut bonds. The insulator was melted and quenched between the faces by the learned potential PET-MAD, with every mass set to 25 u, under restraints that keep the channel whole, its back bonds free of anions, the anions apart and the film unpolarised. Then r²SCAN relaxed it for up to about eight steps at one k-point, with the channel's inner planes held, and lined up the two sides by the potentials at their atoms. The insulator's edges are medians over 6 cells of the glass alone, which PET-MAD quenched and r²SCAN relaxed. They are from PBE0 with 1/ε∞ of exact exchange, in one snapshot of PET-MAD's zero-point and 300 K vibrations. The channel's edges are HSE06's at r²SCAN's lattice, with the valence edge raised as spin–orbit coupling raises r²SCAN's. The code is our DFT code, but for the channel's lattice and spin–orbit shift and the glass's ε∞, which are VASP's.", "check_against_measurements": {"summary": "This method failed its check, against internal photoemission from one group on 12 channels and photoemission from seven groups on silicon. Between channels, a change in the insulator's conduction edge over the channel's valence edge was 0.68 eV off (root mean square), where 0.5 was allowed and predicting no change gives 0.70. A change of insulator was 0.69 eV off for electrons, against 0.64, and 0.87 for holes, against 0.92. Without silica, both were about twice as far off as predicting no change. Against internal photoemission, the conduction edges of insulators other than silica lay 0.5 eV too low on silicon, on average, and 0.5 eV too high on germanium. Barriers for holes were 0.7 eV too high on average, and Al₂O₃'s and HfO₂'s on silicon 0.9 to 2.3 eV too high. Nine of the alloy channels weren't compared, SiGe among them. The channel's gap, which the barrier for electrons subtracts, is unchecked, as are the density, the permittivity and the bonds.", "properties": {}}, "caveats": ["The potential feels no long-range field, and it sets where the ions near the interface end up, and so the interface's dipole. Melting eight pairs again in r²SCAN moved their mean barriers by up to 0.7 eV, and the standard errors leave that out.", "A stack has a gap if r²SCAN gives it over 0.3 eV at its one k-point. The others are averaged in, and the mean is unsound if they are the majority.", "By our own rule, a cell is partly crystallised if its cations' strongest Bragg peak is over half a perfect crystal's. Glassy ones have 0.15 to 0.4 of it, and some lie between.", "The hybrid's gaps of these glasses can miss those of real films by about 2 eV either way. Silica's is 9.9 eV against a measured 8.9 (Afanas'ev and Stesmans, 2000)."], "against_photoemission": "This very pair wasn't compared. In the check's Si₀.₆Hf₀.₄O₂ on Si, the insulator's conduction edge over the channel's valence edge is 0.28 eV above one group's measured value, and the barrier for holes is 1.22 eV above one group's measured value. This design may miss by another amount.", "this_stack": {"electron_barrier_ev": 2.053, "hole_barrier_ev": 5.276, "r2scan_gap_at_one_k_point_ev": 1.293}, "mean_of_all_stacks": {"electron_barrier_ev": 2.41, "hole_barrier_ev": 4.919, "percent_with_a_gap": 90.0}, "partly_crystallised": false, "strongest_bragg_peak_of_the_cations": 0.217, "mean_atom_of_the_channel_faces": {"bonds_to_insulator_anions": 2.0, "bonds_to_insulator_cations": 0.0, "bonds_along_the_face": 0.0, "share_with_under_four_bonds": 0.0}, "largest_force_left_ev_angstrom": 0.067, "quench_ps": 13.8, "structure_from_learned_potential": {"lattice_angstrom": [[10.88, 0.0, 0.0], [0.0, 10.88, 0.0], [0.0, 0.0, 31.907]], "sites_fractional": [["Si", 0.0228, 0.98, 0.425], ["Si", 0.2144, 0.2042, 0.431], ["Si", 0.981, 0.489, 0.4248], ["Si", 0.2887, 0.7646, 0.4219], ["Si", 0.4804, 0.987, 0.4168], ["Si", 0.7853, 0.271, 0.4288], ["Si", 0.5339, 0.4915, 0.4252], ["Si", 0.7279, 0.713, 0.4241], ["Si", 0.1233, 0.3659, 0.3887], ["Si", 0.3617, 0.1251, 0.3812], ["Si", 0.1353, 0.8596, 0.3795], ["Si", 0.3837, 0.6058, 0.3854], ["Si", 0.6378, 0.3589, 0.3817], ["Si", 0.8792, 0.1109, 0.3883], ["Si", 0.6284, 0.868, 0.3831], ["Si", 0.8714, 0.6172, 0.3805], ["Si", 0.9985, 0.2441, 0.3434], ["Si", 0.2465, 0.9973, 0.3384], ["Si", 0.9974, 0.7448, 0.3401], ["Si", 0.2465, 0.4928, 0.3435], ["Si", 0.4971, 0.2466, 0.3412], ["Si", 0.7504, 0.9991, 0.3422], ["Si", 0.4986, 0.7439, 0.3414], ["Si", 0.7465, 0.4953, 0.3388], ["Si", 0.125, 0.125, 0.2984], ["Si", 0.375, 0.375, 0.2984], ["Si", 0.125, 0.625, 0.2984], ["Si", 0.375, 0.875, 0.2984], ["Si", 0.625, 0.125, 0.2984], ["Si", 0.875, 0.375, 0.2984], ["Si", 0.625, 0.625, 0.2984], ["Si", 0.875, 0.875, 0.2984], ["Si", 0.0, 0.0, 0.2557], ["Si", 0.25, 0.25, 0.2557], ["Si", 0.0, 0.5, 0.2557], ["Si", 0.25, 0.75, 0.2557], ["Si", 0.5, 0.0, 0.2557], ["Si", 0.75, 0.25, 0.2557], ["Si", 0.5, 0.5, 0.2557], ["Si", 0.75, 0.75, 0.2557], ["Si", 0.125, 0.375, 0.2131], ["Si", 0.375, 0.125, 0.2131], ["Si", 0.125, 0.875, 0.2131], ["Si", 0.375, 0.625, 0.2131], ["Si", 0.625, 0.375, 0.2131], ["Si", 0.875, 0.125, 0.2131], ["Si", 0.625, 0.875, 0.2131], ["Si", 0.875, 0.625, 0.2131], ["Si", 0.0, 0.25, 0.1705], ["Si", 0.25, 0.0, 0.1705], ["Si", 0.0, 0.75, 0.1705], ["Si", 0.25, 0.5, 0.1705], ["Si", 0.5, 0.25, 0.1705], ["Si", 0.75, 0.0, 0.1705], ["Si", 0.5, 0.75, 0.1705], ["Si", 0.75, 0.5, 0.1705], ["Si", 0.125, 0.125, 0.1279], ["Si", 0.375, 0.375, 0.1279], ["Si", 0.125, 0.625, 0.1279], ["Si", 0.375, 0.875, 0.1279], ["Si", 0.625, 0.125, 0.1279], ["Si", 0.875, 0.375, 0.1279], ["Si", 0.625, 0.625, 0.1279], ["Si", 0.875, 0.875, 0.1279], ["Si", 0.9985, 0.0001, 0.0856], ["Si", 0.2454, 0.2574, 0.0851], ["Si", 0.9963, 0.5013, 0.085], ["Si", 0.2578, 0.7489, 0.0846], ["Si", 0.4979, 0.9974, 0.0833], ["Si", 0.7507, 0.2505, 0.0845], ["Si", 0.5009, 0.4974, 0.0839], ["Si", 0.7442, 0.7575, 0.0843], ["Si", 0.115, 0.3755, 0.0403], ["Si", 0.3734, 0.1338, 0.0444], ["Si", 0.1357, 0.8839, 0.0454], ["Si", 0.3779, 0.6204, 0.0395], ["Si", 0.6283, 0.3756, 0.0405], ["Si", 0.8707, 0.1196, 0.0418], ["Si", 0.6171, 0.8704, 0.0362], ["Si", 0.8754, 0.6359, 0.0443], ["Si", 0.0064, 0.2275, 0.9983], ["Si", 0.2273, 0.0361, 0.002], ["Si", 0.0285, 0.743, 0.0062], ["Si", 0.2219, 0.5232, 0.0002], ["Si", 0.5172, 0.2294, 0.9995], ["Si", 0.726, 0.0208, 0.9971], ["Si", 0.5192, 0.7134, 0.9913], ["Si", 0.7399, 0.5254, 0.0018], ["O", 0.2518, 0.7325, 0.4713], ["O", 0.6133, 0.8751, 0.9036], ["Si", 0.5624, 0.3746, 0.7893], ["Si", 0.8887, 0.6194, 0.8007], ["O", 0.9955, 0.0024, 0.8004], ["O", 0.1854, 0.8204, 0.5378], ["O", 0.7217, 0.2185, 0.4726], ["O", 0.9795, 0.2585, 0.6339], ["Si", 0.24, 0.4615, 0.5636], ["O", 0.127, 0.6372, 0.9927], ["O", 0.7664, 0.0209, 0.8665], ["O", 0.7179, 0.3142, 0.9153], ["O", 0.0039, 0.635, 0.9167], ["O", 0.23, 0.5564, 0.6591], ["O", 0.4577, 0.5205, 0.6322], ["O", 0.9308, 0.597, 0.6898], ["O", 0.5693, 0.2917, 0.5751], ["O", 0.8564, 0.4493, 0.5675], ["O", 0.0523, 0.1302, 0.7021], ["O", 0.2268, 0.6045, 0.5796], ["Hf", 0.8407, 0.0829, 0.8155], ["O", 0.2142, 0.0399, 0.8613], ["Si", 0.8289, 0.8178, 0.5811], ["O", 0.5701, 0.4454, 0.6981], ["Si", 0.8485, 0.3664, 0.9301], ["O", 0.278, 0.3808, 0.6046], ["O", 0.3568, 0.348, 0.6813], ["O", 0.8104, 0.673, 0.5902], ["O", 0.2289, 0.2737, 0.9093], ["O", 0.4837, 0.0641, 0.6073], ["O", 0.9454, 0.7046, 0.764], ["O", 0.621, 0.1246, 0.9886], ["Si", 0.9773, 0.1316, 0.6576], ["Si", 0.0612, 0.2419, 0.7375], ["O", 0.8418, 0.2618, 0.8305], ["O", 0.989, 0.8217, 0.9647], ["O", 0.7267, 0.9739, 0.479], ["O", 0.3818, 0.2012, 0.5455], ["O", 0.1554, 0.2008, 0.7727], ["O", 0.1046, 0.4185, 0.5471], ["O", 0.5703, 0.3202, 0.8345], ["O", 0.6336, 0.6179, 0.9835], ["O", 0.4093, 0.8525, 0.5788], ["O", 0.3485, 0.4681, 0.5304], ["Si", 0.1516, 0.6295, 0.623], ["Si", 0.2755, 0.1276, 0.5195], ["O", 0.1132, 0.0948, 0.4372], ["O", 0.1274, 0.7413, 0.7098], ["Hf", 0.7294, 0.1885, 0.7173], ["O", 0.1656, 0.4888, 0.8791], ["O", 0.1222, 0.7731, 0.6274], ["Hf", 0.1214, 0.9316, 0.5825], ["O", 0.7002, 0.4963, 0.6287], ["O", 0.2689, 0.9585, 0.6346], ["Si", 0.0239, 0.5324, 0.8811], ["Si", 0.5703, 0.804, 0.696], ["O", 0.9304, 0.4211, 0.8915], ["Hf", 0.5421, 0.3027, 0.8961], ["O", 0.4652, 0.7357, 0.9439], ["O", 0.6071, 0.6756, 0.673], ["Si", 0.6448, 0.0955, 0.4851], ["O", 0.561, 0.2038, 0.6962], ["Hf", 0.58, 0.6915, 0.7994], ["O", 0.3863, 0.8765, 0.4327], ["O", 0.8731, 0.4788, 0.7834], ["O", 0.52, 0.4182, 0.4694], ["O", 0.6342, 0.5411, 0.5492], ["Si", 0.8365, 0.3388, 0.7883], ["Si", 0.5097, 0.1575, 0.5685], ["O", 0.7559, 0.6791, 0.8109], ["Si", 0.4874, 0.7977, 0.8979], ["O", 0.263, 0.4752, 0.9547], ["O", 0.9854, 0.6041, 0.8382], ["Hf", 0.0687, 0.7374, 0.4945], ["O", 0.0037, 0.8847, 0.4642], ["O", 0.4072, 0.4289, 0.8903], ["Si", 0.5858, 0.5359, 0.6586], ["Si", 0.2276, 0.8865, 0.8653], ["O", 0.7999, 0.8864, 0.6248], ["Hf", 0.1448, 0.9056, 0.6837], ["O", 0.1156, 0.1291, 0.9864], ["O", 0.5541, 0.522, 0.7876], ["O", 0.2166, 0.9684, 0.734], ["O", 0.9357, 0.8512, 0.6952], ["O", 0.9174, 0.2457, 0.7573], ["O", 0.3599, 0.8747, 0.8891], ["Si", 0.984, 0.7108, 0.7156], ["O", 0.9369, 0.269, 0.9551], ["O", 0.6249, 0.6078, 0.4326], ["Si", 0.3305, 0.451, 0.6458], ["O", 0.5428, 0.8109, 0.4973], ["O", 0.7709, 0.7477, 0.4722], ["Si", 0.9931, 0.5071, 0.5637], ["O", 0.8611, 0.8235, 0.8961], ["O", 0.8223, 0.4778, 0.9629], ["O", 0.4714, 0.1393, 0.8851], ["O", 0.4579, 0.3217, 0.7576], ["O", 0.1654, 0.0834, 0.5502], ["O", 0.5361, 0.7759, 0.7444], ["Si", 0.6873, 0.8422, 0.5], ["Hf", 0.1694, 0.0184, 0.7913], ["Si", 0.8166, 0.9184, 0.6729], ["O", 0.0703, 0.3682, 0.7112], ["O", 0.8369, 0.0731, 0.6744], ["O", 0.112, 0.8367, 0.8921], ["O", 0.0351, 0.0094, 0.6362], ["O", 0.7378, 0.0725, 0.7655], ["O", 0.2983, 0.0051, 0.9588], ["Hf", 0.5184, 0.4142, 0.5309], ["O", 0.5957, 0.0934, 0.5328], ["Hf", 0.3124, 0.1164, 0.9094], ["O", 0.9929, 0.6307, 0.5373], ["Si", 0.2691, 0.4174, 0.9078], ["O", 0.5313, 0.0826, 0.4526], ["Hf", 0.3699, 0.8351, 0.5177], ["Si", 0.7533, 0.9257, 0.9047], ["Si", 0.9918, 0.7818, 0.916], ["O", 0.0289, 0.5357, 0.6147], ["O", 0.0406, 0.5909, 0.4559], ["O", 0.4588, 0.2707, 0.9555], ["O", 0.6969, 0.3272, 0.7665], ["Si", 0.4827, 0.3258, 0.7076], ["O", 0.7225, 0.8505, 0.5485], ["O", 0.2527, 0.2225, 0.4803], ["O", 0.4756, 0.8731, 0.6634], ["Si", 0.414, 0.9351, 0.6214], ["O", 0.5067, 0.7188, 0.8551], ["O", 0.7777, 0.9817, 0.9511], ["O", 0.2286, 0.8541, 0.8166], ["Hf", 0.9485, 0.421, 0.6693], ["O", 0.6926, 0.892, 0.6978], ["O", 0.8094, 0.3302, 0.6891], ["O", 0.9578, 0.8691, 0.5631], ["O", 0.8809, 0.3829, 0.4425], ["Si", 0.7452, 0.5418, 0.5826], ["O", 0.3399, 0.0024, 0.503]]}, "structure_after_r2scan": {"lattice_angstrom": [[10.88, 0.0, 0.0], [0.0, 10.88, 0.0], [0.0, 0.0, 31.907]], "sites_fractional": [["Si", 0.0246, 0.9853, 0.4255], ["Si", 0.2136, 0.2087, 0.4313], ["Si", 0.9803, 0.4899, 0.4252], ["Si", 0.2904, 0.7677, 0.4221], ["Si", 0.4804, 0.988, 0.4176], ["Si", 0.7858, 0.2745, 0.4289], ["Si", 0.5355, 0.498, 0.4248], ["Si", 0.7279, 0.7178, 0.4252], ["Si", 0.1237, 0.3681, 0.389], ["Si", 0.3617, 0.1269, 0.3823], ["Si", 0.1362, 0.8634, 0.3802], ["Si", 0.3835, 0.6085, 0.3856], ["Si", 0.6386, 0.3625, 0.3823], ["Si", 0.8795, 0.1135, 0.389], ["Si", 0.6289, 0.8705, 0.3838], ["Si", 0.872, 0.621, 0.3816], ["Si", 0.9991, 0.2452, 0.3434], ["Si", 0.2483, 0.999, 0.3385], ["Si", 0.999, 0.7466, 0.3403], ["Si", 0.2471, 0.494, 0.3432], ["Si", 0.4981, 0.2478, 0.3415], ["Si", 0.7513, 0.0006, 0.3423], ["Si", 0.4997, 0.7456, 0.3415], ["Si", 0.7484, 0.4979, 0.3391], ["Si", 0.125, 0.125, 0.2984], ["Si", 0.375, 0.375, 0.2984], ["Si", 0.125, 0.625, 0.2984], ["Si", 0.375, 0.875, 0.2984], ["Si", 0.625, 0.125, 0.2984], ["Si", 0.875, 0.375, 0.2984], ["Si", 0.625, 0.625, 0.2984], ["Si", 0.875, 0.875, 0.2984], ["Si", 0.0, 0.0, 0.2557], ["Si", 0.25, 0.25, 0.2557], ["Si", 0.0, 0.5, 0.2557], ["Si", 0.25, 0.75, 0.2557], ["Si", 0.5, 0.0, 0.2557], ["Si", 0.75, 0.25, 0.2557], ["Si", 0.5, 0.5, 0.2557], ["Si", 0.75, 0.75, 0.2557], ["Si", 0.125, 0.375, 0.2131], ["Si", 0.375, 0.125, 0.2131], ["Si", 0.125, 0.875, 0.2131], ["Si", 0.375, 0.625, 0.2131], ["Si", 0.625, 0.375, 0.2131], ["Si", 0.875, 0.125, 0.2131], ["Si", 0.625, 0.875, 0.2131], ["Si", 0.875, 0.625, 0.2131], ["Si", 0.0, 0.25, 0.1705], ["Si", 0.25, 0.0, 0.1705], ["Si", 0.0, 0.75, 0.1705], ["Si", 0.25, 0.5, 0.1705], ["Si", 0.5, 0.25, 0.1705], ["Si", 0.75, 0.0, 0.1705], ["Si", 0.5, 0.75, 0.1705], ["Si", 0.75, 0.5, 0.1705], ["Si", 0.125, 0.125, 0.1279], ["Si", 0.375, 0.375, 0.1279], ["Si", 0.125, 0.625, 0.1279], ["Si", 0.375, 0.875, 0.1279], ["Si", 0.625, 0.125, 0.1279], ["Si", 0.875, 0.375, 0.1279], ["Si", 0.625, 0.625, 0.1279], ["Si", 0.875, 0.875, 0.1279], ["Si", 0.9978, 0.0021, 0.0859], ["Si", 0.244, 0.2588, 0.0856], ["Si", 0.9957, 0.5026, 0.0856], ["Si", 0.2563, 0.7513, 0.0852], ["Si", 0.4975, 0.9987, 0.0837], ["Si", 0.7482, 0.2526, 0.0847], ["Si", 0.4993, 0.4997, 0.0841], ["Si", 0.7427, 0.7592, 0.0852], ["Si", 0.1154, 0.3787, 0.0408], ["Si", 0.3718, 0.1351, 0.0454], ["Si", 0.136, 0.8873, 0.0459], ["Si", 0.3775, 0.6258, 0.0399], ["Si", 0.6254, 0.3777, 0.0403], ["Si", 0.8708, 0.1239, 0.0426], ["Si", 0.6185, 0.8739, 0.0366], ["Si", 0.8745, 0.6387, 0.046], ["Si", 0.0068, 0.2318, 0.9996], ["Si", 0.2272, 0.0395, 0.0026], ["Si", 0.0254, 0.7474, 0.0082], ["Si", 0.22, 0.5299, 0.002], ["Si", 0.513, 0.2304, 0.0003], ["Si", 0.7261, 0.0271, 0.9986], ["Si", 0.5222, 0.7183, 0.993], ["Si", 0.74, 0.5289, 0.0041], ["O", 0.2514, 0.7342, 0.4716], ["O", 0.6163, 0.8911, 0.905], ["Si", 0.5721, 0.3991, 0.7911], ["Si", 0.8942, 0.6399, 0.8013], ["O", 0.0002, 0.0255, 0.8024], ["O", 0.1815, 0.8321, 0.5367], ["O", 0.7202, 0.2256, 0.473], ["O", 0.9856, 0.2815, 0.6365], ["Si", 0.2481, 0.4794, 0.5673], ["O", 0.1216, 0.6405, 0.9939], ["O", 0.7693, 0.0375, 0.8675], ["O", 0.7199, 0.3244, 0.9175], ["O", 0.0062, 0.651, 0.9178], ["O", 0.2319, 0.5776, 0.663], ["O", 0.4593, 0.5462, 0.6372], ["O", 0.9406, 0.6191, 0.6924], ["O", 0.5664, 0.3082, 0.5736], ["O", 0.8633, 0.4671, 0.5726], ["O", 0.0587, 0.1469, 0.7031], ["O", 0.2363, 0.6229, 0.583], ["Hf", 0.8446, 0.1035, 0.8172], ["O", 0.2226, 0.0575, 0.8645], ["Si", 0.8306, 0.8346, 0.5841], ["O", 0.5752, 0.4679, 0.7016], ["Si", 0.8517, 0.3756, 0.9321], ["O", 0.2829, 0.4007, 0.6091], ["O", 0.3604, 0.3719, 0.686], ["O", 0.8174, 0.6908, 0.5964], ["O", 0.2253, 0.2879, 0.9107], ["O", 0.4896, 0.0842, 0.6091], ["O", 0.955, 0.7267, 0.766], ["O", 0.618, 0.1274, 0.9895], ["Si", 0.9834, 0.1517, 0.6581], ["Si", 0.0679, 0.2591, 0.739], ["O", 0.8506, 0.2825, 0.8312], ["O", 0.9847, 0.8301, 0.9676], ["O", 0.7273, 0.9821, 0.4819], ["O", 0.3731, 0.2091, 0.5484], ["O", 0.1599, 0.2202, 0.7749], ["O", 0.112, 0.4378, 0.5509], ["O", 0.5857, 0.3537, 0.8373], ["O", 0.6337, 0.6197, 0.9847], ["O", 0.3957, 0.8809, 0.5785], ["O", 0.3582, 0.4839, 0.5347], ["Si", 0.1587, 0.6504, 0.6257], ["Si", 0.27, 0.141, 0.5196], ["O", 0.1146, 0.0981, 0.4402], ["O", 0.1319, 0.7722, 0.7117], ["Hf", 0.7354, 0.2105, 0.7184], ["O", 0.1667, 0.5044, 0.8802], ["O", 0.1316, 0.794, 0.6296], ["Hf", 0.1267, 0.9429, 0.5829], ["O", 0.7007, 0.5147, 0.6316], ["O", 0.2738, 0.9841, 0.6382], ["Si", 0.0246, 0.5472, 0.8828], ["Si", 0.5734, 0.8279, 0.6971], ["O", 0.9329, 0.4351, 0.8941], ["Hf", 0.545, 0.3183, 0.8968], ["O", 0.4722, 0.7443, 0.945], ["O", 0.6165, 0.6977, 0.6765], ["Si", 0.6434, 0.1031, 0.4857], ["O", 0.5657, 0.2271, 0.699], ["Hf", 0.5852, 0.7145, 0.7999], ["O", 0.388, 0.8782, 0.4368], ["O", 0.8791, 0.4996, 0.7834], ["O", 0.5186, 0.4283, 0.4701], ["O", 0.6442, 0.5615, 0.5517], ["Si", 0.8444, 0.3593, 0.7889], ["Si", 0.506, 0.173, 0.5683], ["O", 0.7612, 0.7018, 0.8104], ["Si", 0.4927, 0.8096, 0.8995], ["O", 0.2635, 0.4866, 0.9562], ["O", 0.9851, 0.6194, 0.8401], ["Hf", 0.0691, 0.7416, 0.4925], ["O", 0.0009, 0.8904, 0.4647], ["O", 0.4076, 0.4411, 0.8928], ["Si", 0.5896, 0.5586, 0.662], ["Si", 0.2309, 0.9042, 0.8688], ["O", 0.7956, 0.9083, 0.6266], ["Hf", 0.1508, 0.937, 0.686], ["O", 0.1151, 0.1326, 0.9875], ["O", 0.5622, 0.546, 0.7873], ["O", 0.2225, 0.9921, 0.7376], ["O", 0.9347, 0.8736, 0.697], ["O", 0.9231, 0.2645, 0.7579], ["O", 0.3648, 0.8839, 0.8906], ["Si", 0.9902, 0.7365, 0.7172], ["O", 0.9385, 0.275, 0.9562], ["O", 0.6243, 0.6142, 0.4354], ["Si", 0.3336, 0.4731, 0.65], ["O", 0.5422, 0.8208, 0.5011], ["O", 0.7697, 0.7544, 0.4737], ["Si", 0.9993, 0.5261, 0.5666], ["O", 0.8648, 0.8404, 0.8971], ["O", 0.8263, 0.4848, 0.9655], ["O", 0.4719, 0.1613, 0.8812], ["O", 0.4652, 0.3427, 0.7613], ["O", 0.1598, 0.0958, 0.5501], ["O", 0.5371, 0.8025, 0.7456], ["Si", 0.6875, 0.8495, 0.5018], ["Hf", 0.1752, 0.0382, 0.7953], ["Si", 0.8176, 0.9416, 0.6742], ["O", 0.0774, 0.3861, 0.713], ["O", 0.8426, 0.0956, 0.6756], ["O", 0.1152, 0.8569, 0.8964], ["O", 0.0396, 0.0303, 0.6366], ["O", 0.743, 0.0964, 0.7672], ["O", 0.2996, 0.0148, 0.9589], ["Hf", 0.5291, 0.4363, 0.531], ["O", 0.5905, 0.1065, 0.533], ["Hf", 0.3222, 0.1384, 0.9132], ["O", 0.9949, 0.6482, 0.5396], ["Si", 0.2677, 0.4307, 0.9092], ["O", 0.5314, 0.0838, 0.4533], ["Hf", 0.3646, 0.8502, 0.5156], ["Si", 0.7564, 0.9414, 0.9058], ["Si", 0.9937, 0.7977, 0.9183], ["O", 0.036, 0.5577, 0.6173], ["O", 0.0371, 0.589, 0.4583], ["O", 0.4517, 0.2622, 0.9548], ["O", 0.7039, 0.3486, 0.7679], ["Si", 0.4875, 0.3485, 0.7111], ["O", 0.7255, 0.8557, 0.5502], ["O", 0.2497, 0.2374, 0.4807], ["O", 0.4799, 0.8898, 0.6626], ["Si", 0.415, 0.9573, 0.6219], ["O", 0.5159, 0.7331, 0.8562], ["O", 0.7811, 0.9966, 0.9521], ["O", 0.2252, 0.8713, 0.8199], ["Hf", 0.9563, 0.4428, 0.6716], ["O", 0.6927, 0.9206, 0.6996], ["O", 0.816, 0.3543, 0.6916], ["O", 0.9596, 0.8872, 0.568], ["O", 0.881, 0.3851, 0.4439], ["Si", 0.7517, 0.5612, 0.5863], ["O", 0.3336, 0.0171, 0.5017]]}, "definitions": "The barrier for holes is the channel's valence edge less the insulator's, and that for electrons is the insulator's conduction edge less the channel's. By our own rule, the glass's valence edge passes over one filled level for every 20 anions, which in oxides usually puts it 0.2 to 0.7 eV under the highest, and with nitrogen can put it further. Its conduction edge passes over up to as many empty levels that are spread over fewer than ten atoms.", "run_times": ["r²SCAN and HSE06 on the channel's crystal in our DFT code (8 atoms): 26 s on 16 vCPUs (Intel Xeon).", "melt, quench and vibrations of the glass with PET-MAD, 6 runs (111 atoms): 2,100 to 2,562 s each on 4 vCPUs (AMD EPYC).", "r²SCAN relaxation of the glass in our DFT code, 6 runs (111 atoms): 136 to 384 s each on 16 vCPUs (AMD EPYC, Intel Xeon).", "levels of the glass in our DFT code, once with HSE06 and twice with dielectric-dependent PBE0, 6 runs (111 atoms): 381 to 595 s each on 16 vCPUs (AMD EPYC, Intel Xeon).", "melt and quench of the insulator on the channel with PET-MAD, 10 runs (224 atoms): 524 to 1,527 s each on 16 vCPUs (AMD EPYC, Intel Xeon).", "r²SCAN relaxation of the stack in our DFT code, 10 runs (224 atoms): 107 to 235 s each on 16 vCPUs (AMD EPYC, Intel Xeon)."]}